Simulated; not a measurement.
{"formula": "Zr6C3N2", "space_group": "C2/m", "property": "Raman spectrum", "method": {"name": "harmonic modes at Γ, from force constants by perturbation theory in r²SCAN", "program": "The DFT code, with our own scripts for the modes and their symmetries", "known_error": "In our tests on 8 metals, half of 23 measured Raman lines were met within 2.1%, but three were 13 to 15% off."}, "notes": ["Only a few kinds of bond are examined in naming a mode's motion, so it may also stretch others.", "The lines' areas aren't calculated.", "The k-points can move a metal's low modes far: in our tests a denser mesh raised one by half in one metal, and made a large imaginary one real in another."], "caution": "Some of these results are doubtful; see the notes after them.", "structure": {"cell": {"a": 5.738, "b": 9.908, "c": 5.7, "beta": 109.64}, "sites": [["Zr", "4i", 0.2384, 0, 0.7628], ["Zr", "8j", 0.24, 0.1748, 0.2466], ["C", "2a", 0, 0, 0], ["C", "4g", 0, 0.3325, 0], ["N", "4h", 0, 0.167, 0.5]], "relaxed_in": "r²SCAN", "starting_structure": "a guess, made by putting other elements into another crystal's structure, and relaxing or resizing it with learned potentials"}, "values": {"lines_allowed_by_symmetry": 15, "strongest_line_cm-1": null, "strongest_line_percent_of_area": null, "strongest_line_efficiency_1e-9_per_cm_per_sr": null, "total_efficiency_1e-9_per_cm_per_sr": null, "lines": [{"frequency_cm-1": 179, "symmetry": "Ag", "kinetic_energy_and_motion": "Zr 100%"}, {"frequency_cm-1": 181, "symmetry": "Bg", "kinetic_energy_and_motion": "Zr 100%"}, {"frequency_cm-1": 203, "symmetry": "Bg", "kinetic_energy_and_motion": "Zr 99%"}, {"frequency_cm-1": 211, "symmetry": "Ag", "kinetic_energy_and_motion": "Zr 100%"}, {"frequency_cm-1": 222, "symmetry": "Bg", "kinetic_energy_and_motion": "Zr 99%"}, {"frequency_cm-1": 226, "symmetry": "Ag", "kinetic_energy_and_motion": "Zr 99%"}, {"frequency_cm-1": 249, "symmetry": "Bg", "kinetic_energy_and_motion": "Zr 100%"}, {"frequency_cm-1": 256, "symmetry": "Ag", "kinetic_energy_and_motion": "Zr 100%"}, {"frequency_cm-1": 291, "symmetry": "Ag", "kinetic_energy_and_motion": "Zr 100%"}, {"frequency_cm-1": 444, "symmetry": "Bg", "kinetic_energy_and_motion": "N 89%; stretches Zr–N"}, {"frequency_cm-1": 446, "symmetry": "Ag", "kinetic_energy_and_motion": "N 97%; stretches Zr–N"}, {"frequency_cm-1": 491, "symmetry": "Bg", "kinetic_energy_and_motion": "N 75%, C 24%; stretches Zr–N"}, {"frequency_cm-1": 513, "symmetry": "Bg", "kinetic_energy_and_motion": "C 70%, N 29%; stretches Zr–C"}, {"frequency_cm-1": 593, "symmetry": "Ag", "kinetic_energy_and_motion": "C 97%; stretches Zr–C"}, {"frequency_cm-1": 596, "symmetry": "Bg", "kinetic_energy_and_motion": "C 94%; stretches Zr–C"}], "optical_modes_by_where_symmetry_allows_them": {"Raman": "7Ag + 8Bg", "infrared": "6Au + 9Bu"}}, "ground_state": {"method": "r²SCAN", "program": "dft", "energy_above_hull_meV_per_atom": 0, "magnetic_order": "none"}, "notes_on_the_results": {"notes": ["In r²SCAN the crystal has no gap, so any laser would be in resonance.", "A separate calculation of its harmonic spectrum, by frozen waves, found no imaginary mode at its own wavevectors."]}, "run_times": {"this_property": ["r²SCAN DFPT Γ-point phonons with their ground state (11 atoms, 576 k-points): 34 min on 16 vCPUs (Intel Xeon)."]}}